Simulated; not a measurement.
{"formula": "NbTe2", "space_group": "P6_3/mmc", "property": "magnetic moments under pressure", "method": {"name": "r²SCAN+rVV10, from cells of slightly less and more volume with the shape and atoms relaxed, at 0 K", "program": "dft", "known_error": "In our tests of r²SCAN on three strongly magnetic metals, the net moment's fall with pressure was within 12% of the measured one in two of them, but three times too small in YFe₂, and in 29 crystals whose d ln m/d ln V was 1 or more, another meta-GGA found no magnetic order in half, and typically differed by a factor of two in the rest."}, "notes": ["Its molecules, chains or layers are only weakly bound to one another, so the modulus, and any slope per GPa, is rough.", "The values leave out spin–orbit coupling.", "The remaining notes are on the crystal's structure and ground state.", "r²SCAN+rVV10 can give a metal moments that are too large, or that the real one lacks, and can choose the wrong order."], "caution": "The crystal's structure or ground state is in some doubt; see the notes after the results.", "values": {"log_moment_slope_with_log_volume": 2.62, "hydrostatic_bulk_modulus_GPa": 26.2}, "structure": {"cell": {"a": 3.712, "c": 13.801}, "sites": [["Nb", "2b", 0, 0, 0.25], ["Te", "4f", "1/3", "2/3", 0.1185]], "relaxed_in": "r²SCAN+rVV10", "starting_structure": "a guess, made by putting other elements into a known structure and scaling its cell"}, "ground_state": {"method": "r²SCAN+rVV10", "program": "dft", "energy_above_hull_meV_per_atom": 0, "magnetic_order": "antiferromagnetic", "kind_of_order_is_decided_in_this_method": false}, "notes_on_the_results": {"notes": ["With 0.5% less and more volume (steps of 0.005 in ln V), and the shape and atoms relaxed, in the same magnetic order, the pressure changes by +0.135 and −0.127 GPa, which is a bulk modulus of 26.2 GPa. Each 1% of volume changes a by 0.13% and c by 0.75%.", "The integral of the spin density's size, which is 0.33 μB per atom, changes by −1.35% when squeezed and by +1.26% when stretched, so d ln m/d ln V is 2.62.", "The usual steps of 2%, with a looser tolerance on the forces, were set aside, since their pressures changed unevenly. That may be the crystal's own response, in which case these results hold only for small changes of volume, or it may be numerical, as where a run ends in a higher electronic state.", "The three cells that give the values were all relaxed in the DFT code. The run times, inputs and messages also cover those of the larger steps.", "The remaining notes are on the crystal's structure and ground state.", "The magnetic order is undecided, since the lowest states are too close to rank with confidence."]}, "run_times": {"this_property": ["r²SCAN+rVV10 relaxation in a fixed cell, 7 runs (6 atoms, 676 k-points, spin-polarised): from 9 s (1 step) to 38 s (3 steps) on 16 vCPUs, summing to 2.2 min.", "r²SCAN+rVV10 relaxation in a fixed cell, 5 runs (6 atoms, 676 k-points, spin-polarised, 2 steps): 41 s to 1.9 min each on 4 vCPUs (Intel Xeon), summing to 5.3 min.", "Together these used 57 vCPU-minutes."]}}